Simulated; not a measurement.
{"formula": "La3Zn4Ge4", "space_group": "C2/m", "property": "electric field gradients and quadrupole couplings", "method": {"name": "r²SCAN", "program": "dft", "known_error": "In our tests on 74 crystals, 83 quadrupole couplings of various elements lay typically 10% from the measured ones, and within 25% four times in five, though small ones can be far off."}, "notes": ["The gradients are for atoms at rest. Vzz is the tensor's principal value of largest size. A coupling is the size of eQVzz/h, for the isotope's tabulated quadrupole moment Q (Stone, IAEA, INDC(NDS)-0833, 2021). A site's number counts its element's sites in the structure's order."], "caution": "Some of these results are doubtful; see the notes after them.", "values": {"sites": {"La1": {"Vzz_1e21_V_per_m2": 1.86, "asymmetry": 0.79, "Vzz_axis": "along b", "isotope": "139La", "quadrupole_coupling_size_MHz": 9.29, "highest_NQR_line_MHz": 1.86}, "La2": {"Vzz_1e21_V_per_m2": 5.37, "asymmetry": 0.25, "Vzz_axis": "at 50° to its shortest bond (to Zn)", "isotope": "139La", "quadrupole_coupling_size_MHz": 26.8, "highest_NQR_line_MHz": 5.7}, "Zn1": {"Vzz_1e21_V_per_m2": -4.47, "asymmetry": 0.22, "isotope": "67Zn", "quadrupole_coupling_size_MHz": 13.2, "highest_NQR_line_MHz": 3.92}, "Zn2": {"Vzz_1e21_V_per_m2": -0.87, "asymmetry": 0.5, "isotope": "67Zn", "quadrupole_coupling_size_MHz": 2.56, "highest_NQR_line_MHz": 0.735}, "Ge1": {"Vzz_1e21_V_per_m2": -7.39, "asymmetry": 0.3, "isotope": "73Ge", "quadrupole_coupling_size_MHz": 35.0, "highest_NQR_line_MHz": 5.79}, "Ge2": {"Vzz_1e21_V_per_m2": -9.15, "asymmetry": 0.92, "isotope": "73Ge", "quadrupole_coupling_size_MHz": 43.3, "highest_NQR_line_MHz": 6.7}}}, "structure": {"cell": {"a": 15.671, "b": 4.309, "c": 7.301, "beta": 106.37}, "sites": [["La", "2a", 0, 0, 0], ["La", "4i", 0.1408, 0, 0.584], ["Zn", "4i", 0.3434, 0, 0.065], ["Zn", "4i", 0.3547, 0, 0.7249], ["Ge", "4i", 0.2072, 0, 0.1822], ["Ge", "4i", 0.496, 0, 0.3222]], "relaxed_in": "r²SCAN", "starting_structure": "a calculated one from the Alexandria database"}, "ground_state": {"method": "r²SCAN", "program": "dft", "energy_above_hull_meV_per_atom": 27, "magnetic_order": "none"}, "notes_on_the_results": {"notes": ["At Zn1, Zn2, Ge1 and Ge2, a coarser mesh of k-points may change the gradient by up to a quarter, or by 0.04 × 10²¹ V/m² where it is small.", "Where the asymmetry is near 1, Vzz's sign and axis say little.", "The remaining notes are on the crystal's structure and ground state.", "The crystal lies 27 meV per atom above another structure of this formula, one from OQMD in space group Immm."]}, "run_times": {"this_property": ["r²SCAN single point with electric field gradients, 2 runs (11 atoms): 19 s (432 k-points) and 32 s (960 k-points) on 16 vCPUs (AMD EPYC)."]}}